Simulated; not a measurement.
{"formula": "GeSb2Te4", "space_group": "Pbam", "property": "refractive index and optical absorption", "method": {"name": "r²SCAN+rVV10 by independent particles, moved to HSE06's gap, without excitons, local fields, phonons or spin–orbit coupling", "program": "dft", "known_error": "In our tests on 54 crystals with direct gaps over 1.2 eV, it missed the refractive index measured below the gap by 3% on average, while Abbe numbers were about a quarter too high, and absorption near the edge was often only half the measured."}, "notes": ["Local fields would lower the index and the absorption most for light polarised perpendicular to its chains. If p, d or f levels of Sb and Te form a band edge, spin–orbit coupling mixes them, which can brighten a weak or forbidden transition, though not one that parity forbids, and can shrink the spread between polarisations.", "Coordinates of k are in the reciprocal axes of the conventional cell.", "The remaining notes are on the crystal's structure and ground state.", "Without spin–orbit coupling, a narrow gap in r²SCAN+rVV10 of a compound of Sb, Te, Hg or Tl can be too wide as well as too narrow."], "caution": "The crystal's structure or ground state is in some doubt; see the notes after the results.", "values": {"refractive_index_at_long_wavelengths": 4.27, "electronic_permittivity": 18.3, "refractive_index_at_589_nm": 4.52, "refractive_index_at_589_nm_by_polarisation": {"along a": 4.53, "along b": 4.46, "along c": 4.65}, "birefringence_at_long_wavelengths": 0.463, "birefringence_at_589_nm": 0.189, "abbe_number": null, "onset_of_direct_absorption_at_1_per_μm_eV": 1.04, "onset_above_band_gap_eV": 0.69, "onset_of_direct_absorption_at_10_per_μm_eV": 1.2, "direct_absorption_at_589_nm_per_μm": 39, "efficiency_of_an_ideal_solar_cell_0.5_μm_thick_by_direct_absorption_percent": 5.3}, "measured": ["Measured on GeSb2Te4 (rock salt, Fm-3m): refractive index 3.6 (film, at 650 nm).", "Measured on GeSb2Te4 (amorphous): refractive index 4.1 (film, at 650 nm).", "Measured on GeSb2Te4 (rock salt, Fm-3m): refractive index 3.6 (film, at 650 nm, metastable crystalline)."], "structure": {"cell": {"a": 8.022, "b": 14.026, "c": 4.152}, "sites": [["Ge", "2a", 0, 0, 0], ["Sb", "4h", 0.1686, 0.3593, 0.5], ["Te", "4g", 0.1021, 0.8003, 0], ["Te", "4h", 0.2444, 0.0512, 0.5]], "relaxed_in": "r²SCAN+rVV10", "starting_structure": "a calculated one from the Alexandria database"}, "ground_state": {"method": "r²SCAN+rVV10", "program": "dft", "energy_above_hull_meV_per_atom": 83, "magnetic_order": "none"}, "notes_on_the_results": {"notes": ["Every transition is moved up by 0.24 eV, which makes the least direct gap 0.54 eV, as in HSE06. The band gap in HSE06 is 0.35 eV, and without phonons nothing is absorbed between the two.", "The transition across r²SCAN+rVV10's least direct gap, at a point near k = (0, 0, 0.39), is weak: its Kane energy 2|p|²/m is 0.05 eV, as a mean over polarisations (0.16 along a, 0.00 along b and 0.00 along c). The first transition at that point whose mean Kane energy is 1 eV or more lies 1.36 eV higher.", "Direct absorption that is under 1 per μm, but can still matter in a thick piece, begins at the least direct gap of 0.54 eV.", "Some polarisation reaches 1 per μm at 0.94 eV, and at 1.11 eV all of them do, a spread of 0.16 eV. By axis, it is first reached at 1.07 eV along a, 0.94 eV along b and 1.11 eV along c.", "Up to 8 eV, the mean ε₂, smoothed, has peaks of 15 at 1.5 eV, 19 at 2.6 eV and 20 at 3.7 eV.", "Light of 589 nm lies above the direct gap, so the index there is the real part of a complex one, which we haven't tested and which can change fast with the wavelength. The mean index doesn't rise from 656 nm to 486, where it is 4.61 and 4.15, so it has no Abbe number.", "Sunlight (AM1.5G) offers 67.6 mA/cm² above the band gap of 0.35 eV, of which a film 500 nm thick on a mirror, with no reflection at its front, absorbs 50.8 by direct transitions. With only the radiative loss of a perfect absorber with that gap, a film's efficiency would be 5.3%.", "The onsets share the error of HSE06's gap. In our tests on 27 semiconductors to which it gave under 1 eV, HSE06 missed the measured gap by 0.2 eV on average.", "The remaining notes are on the crystal's structure and ground state.", "Another structure of this formula, one from Alexandria in space group R-3m, whose strongest bonds, judged by their lengths, form layers, lies 75 meV per atom below the crystal."]}, "run_times": {"this_property": ["HSE06 single point with band energies, 3 runs (14 atoms, 32 k-points): from 40 s (bands at 9 k-points) to 46 s (bands at 8 k-points) on 32 vCPUs (AMD EPYC), summing to 2.2 min.", "r²SCAN+rVV10 single point with independent-particle optics, 2 runs (14 atoms, 72 k-points): 48 s (1 k-point for the optics, 19 empty bands) and 22 min (81 empty bands) on 4 vCPUs (AMD EPYC).", "Together these used 2.7 vCPU-hours."]}}